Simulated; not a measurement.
{"material": "C2/m TaAs₂(20-1) on Fm-3m TiN(100)", "family": "joints between two conductors", "design": {"substrate": "TiN", "film": "TaAs2", "fit": 1}, "method": "One abrupt interface between two stoichiometric slabs in vacuum, at 0 K, with the film strained to the substrate. Indices are on the axes of each space group's standard setting. Each crystal was relaxed beforehand in r²SCAN+rVV10 in VASP. The learned potential PET-MAD ranked its faces and endings, and with D3 chose the arrangement, and but for magnetic metals and some other magnets set the film's thinning and inner displacements and each slab's far face, which DFT holds as they are. r²SCAN+rVV10 in our DFT code (PAW, 480 eV, dipole correction) relaxed up to 6 Å on each side of the interface, and the same atoms of each slab alone, for up to three pairs of endings. The values are those of the pair with the highest work of separation less the cost of its two cuts, which is the potential's less what the bare slabs gain in DFT.", "check_against_measurements": {"summary": "The works were compared with published values for 30 pairs. The 6 pairs of solid elements, whose values rest on estimated surface energies, were 0.27 J/m² off (root mean square), but the 24 of a metal on a carbide, nitride or boride, mostly measured as liquid drops and then raised by 28% (the median by which the solid metals' calculated surface energies exceed their liquids' measured surface tensions), were 1.3 J/m² too high on average, and their differences hardly beat predicting none (1.15 against 1.26 J/m²). The work functions of 41 faces, nearly all of elements, were 0.31 eV off, and 0.11 eV too low on average. Works between other compounds, and the distance, are unchecked. About a fifth of the library was added after this comparison: most of its magnets, ordered alloys and semimetals, every crystal of over 24 atoms, and those with Pr, Nd or a noble gas.", "properties": {"work of separation": {"bar": "missed, with an error in a change of 1.18 J/m², against a bar of 0.45 and 1.44 for predicting no change", "least_change_taken_as_resolved": "1.45 J/m²"}, "contact potential": {"bar": "missed, with an error in a change of 0.41 eV, against a bar of 0.30 and 0.82 for predicting no change", "least_change_taken_as_resolved": "0.45 eV"}}}, "warnings": ["Nothing tests how far the two crystals would react in time, or whether this interface could be grown. Other faces, endings or oxygen contents can give very different values."], "caution": "Some of these results are doubtful; see the notes after them.", "substrate": {"formula": "TiN", "space_group": "Fm-3m", "lattice_lengths_A": [4.233, 4.233, 4.233], "face": "(100)", "cells_in_the_ending": 1, "outer_planes_before_relaxing": "TiN, TiN at 2.1 Å", "on_the_relaxed_bare_face": "each element's outermost atom lies at a depth of 0.0 Å for N and 0.2 Å for Ti", "bare_work_function_eV": 2.84}, "film": {"formula": "TaAs2", "space_group": "C2/m", "lattice_lengths_A": [9.348, 3.406, 7.78], "face": "(20-1)", "cells_in_the_ending": 1, "outer_planes_before_relaxing": "As₂, Ta at 0.8 Å, Ta at 1.9 Å, As₂ at 2.6 Å", "on_the_relaxed_bare_face": "each element's outermost atom lies at a depth of 0.0 Å for As and 0.9 Å for Ta", "note": "The lattice lengths are the unstrained crystal's, and the bare levels the strained film's.", "bare_work_function_eV": 5.33}, "fit": "4 cells of TaAs₂(20-1) on 10 of TiN(100), with [010] along [01-3], in 89.6 Å² and 192 atoms; the film is strained by −1.6% and −1.8% in the plane and +0.9% along its normal", "values": {"work_of_separation_J_per_m2": 1.4, "shortest_distance_across_A": 2.72, "contact_potential_eV": 2.49}, "standard_errors": {}, "definitions": {"work_of_separation_J_per_m2": "The energy to part the interface into two relaxed slabs, with the film still strained.", "shortest_distance_across_A": "The shortest distance between an atom of the substrate and one of the film.", "contact_potential_eV": "The film's work function less the substrate's, on the bare faces that join."}, "search": ["the learned potential PET-MAD, with D3's dispersion, relaxed 32 placings, and has a work of separation of 1.52 J/m² for this one", "TiN ends, before relaxing and in one cell of its face, in TiN, TiN at 2.1 Å", "TaAs₂ ends, before relaxing and in one cell of its face, in As₂, Ta at 0.8 Å, Ta at 1.9 Å, As₂ at 2.6 Å"], "other_endings": [], "bonding": "shortest distance across 2.72 Å (As–Ti, the film's atom first); contacts within 1.17 times their covalent radii and 0.7 Å of both atoms' shortest: As–Ti 8.9 per nm² at 2.72–3.14 Å, Ta–Ti 1.1 per nm² at 3.60 Å", "structure": {"cell_A": [[2.993, 5.986, 0.0], [-11.972, 5.986, 0.0], [0.0, 0.0, 38.4]], "symbols": "Ti N Ti N Ti N Ti N Ti N Ti N Ti N Ti N Ti N Ti N Ti N Ti N Ti N Ti N Ti N Ti N Ti N Ti N Ti N Ti N Ti N Ti N Ti N Ti N Ti N Ti N Ti N Ti N Ti N Ti N Ti N Ti N Ti N Ti N Ti N Ti N Ti N Ti N Ti N Ti N Ti N Ti N Ti N Ti N Ti N Ti N Ti N Ti N Ti N Ti N Ti N Ti N Ti N Ti N Ti N Ti N Ti N Ti N Ti N Ti N As As Ta Ta As As As As Ta Ta As As As As Ta Ta As As As As Ta Ta As As As As Ta Ta As As As As Ta Ta As As As As Ta Ta As As As As Ta Ta As As As As Ta Ta As As As As Ta Ta As As As As Ta Ta As As As As Ta Ta As As", "substrate_atoms": 120, "positions_from_the_learned_potential_A": [[-7.48, 7.48, 6.71], [-8.98, 5.99, 6.53], [-8.98, 5.98, 8.71], [-7.48, 7.48, 8.69], [-7.48, 7.48, 10.79], [-8.98, 5.98, 10.82], [-8.99, 5.98, 12.94], [-7.49, 7.48, 12.9], [-7.49, 7.46, 15.02], [-9.0, 5.97, 15.06], [-9.0, 5.94, 17.14], [-7.47, 7.44, 17.1], [-7.48, 10.47, 6.71], [-8.98, 8.98, 6.53], [-8.98, 8.98, 8.71], [-7.48, 10.47, 8.69], [-7.48, 10.47, 10.79], [-8.98, 8.98, 10.82], [-8.99, 8.97, 12.94], [-7.49, 10.47, 12.9], [-7.49, 10.45, 15.02], [-8.99, 8.96, 15.05], [-8.97, 8.95, 17.14], [-7.5, 10.41, 17.08], [-4.49, 4.49, 6.71], [-5.98, 2.99, 6.53], [-3.0, 8.98, 8.71], [-4.49, 4.49, 8.69], [-4.49, 4.49, 10.79], [-2.99, 8.98, 10.82], [-5.99, 2.99, 12.94], [-4.49, 4.49, 12.89], [-4.48, 4.52, 15.02], [-5.99, 3.0, 15.04], [-5.99, 3.01, 17.06], [-4.51, 4.52, 17.08], [-4.49, 7.48, 6.71], [-5.98, 5.99, 6.53], [-5.99, 5.98, 8.71], [-4.49, 7.48, 8.69], [-4.49, 7.48, 10.79], [-5.99, 5.98, 10.82], [-5.99, 5.99, 12.94], [-4.49, 7.48, 12.9], [-4.5, 7.46, 15.02], [-5.99, 5.98, 15.06], [-6.0, 5.99, 17.17], [-4.46, 7.47, 17.1], [-7.48, 4.49, 6.71], [-5.98, 8.98, 6.53], [-5.99, 8.98, 8.71], [-7.48, 4.49, 8.69], [-7.48, 4.49, 10.79], [-5.99, 8.98, 10.82], [-5.99, 8.97, 12.94], [-7.49, 4.49, 12.9], [-7.5, 4.49, 15.01], [-5.99, 8.96, 15.04], [-5.97, 8.95, 17.12], [-7.51, 4.47, 17.09], [-1.5, 4.49, 6.71], [-2.99, 2.99, 6.53], [-3.0, 2.99, 8.71], [-1.5, 4.49, 8.69], [-1.5, 4.49, 10.79], [-2.99, 2.99, 10.82], [-2.99, 3.0, 12.94], [-1.49, 4.49, 12.9], [-1.49, 4.5, 15.03], [-2.99, 3.01, 15.04], [-3.0, 3.03, 17.11], [-1.5, 4.52, 17.11], [-1.5, 7.48, 6.71], [-2.99, 5.99, 6.53], [-3.0, 5.98, 8.71], [-1.5, 7.48, 8.69], [-1.5, 7.48, 10.79], [-2.99, 5.98, 10.82], [-2.99, 5.99, 12.94], [-1.49, 7.49, 12.89], [-1.48, 7.49, 15.01], [-2.98, 6.0, 15.06], [-2.97, 6.02, 17.15], [-1.46, 7.54, 17.08], [-10.48, 7.48, 6.71], [-11.97, 5.99, 6.53], [2.99, 5.98, 8.71], [-10.48, 7.48, 8.69], [-10.48, 7.48, 10.79], [-8.98, 11.97, 10.82], [-0.0, 0.0, 12.95], [-10.48, 7.48, 12.91], [-10.49, 7.48, 15.05], [2.99, 5.98, 15.07], [2.99, 5.98, 17.11], [-10.5, 7.47, 17.16], [1.5, 4.49, 6.71], [0.0, 2.99, 6.53], [-0.0, 2.99, 8.71], [1.5, 4.49, 8.69], [1.49, 4.49, 10.79], [-0.0, 2.99, 10.82], [0.0, 2.99, 12.95], [1.5, 4.49, 12.91], [1.5, 4.48, 15.05], [0.0, 3.0, 15.08], [-0.0, 3.01, 17.17], [1.52, 4.49, 17.15], [-1.5, 1.49, 6.71], [0.0, 5.99, 6.53], [-0.0, 5.98, 8.71], [-1.5, 1.49, 8.69], [-1.5, 1.5, 10.79], [-0.0, 5.98, 10.82], [0.0, 5.99, 12.95], [-1.49, 1.5, 12.91], [-1.49, 1.52, 15.04], [0.02, 5.99, 15.07], [0.01, 6.0, 17.11], [-1.5, 1.53, 17.14], [-3.36, 3.69, 31.87], [0.0, 2.01, 31.68], [-2.42, 1.36, 30.97], [-10.14, 7.08, 29.91], [-0.64, 0.46, 29.29], [-2.42, 3.22, 29.05], [-9.91, 6.97, 27.19], [-1.22, 0.74, 26.97], [-2.19, 3.11, 26.36], [-11.4, 5.84, 25.24], [-0.4, 2.21, 24.62], [-3.68, 1.98, 24.4], [-11.14, 5.72, 22.56], [-1.0, 2.47, 22.31], [-3.47, 1.82, 21.68], [0.8, 1.62, 20.67], [-1.63, 0.89, 19.94], [-3.5, 3.67, 19.73], [-8.6, 8.18, 31.87], [-5.23, 6.5, 31.68], [-7.66, 5.84, 30.97], [-3.41, 5.59, 29.91], [-5.87, 4.95, 29.29], [-7.66, 7.71, 29.05], [-3.18, 5.47, 27.19], [-6.46, 5.23, 26.97], [-7.43, 7.6, 26.36], [-4.66, 4.34, 25.24], [-5.64, 6.7, 24.62], [-8.91, 6.47, 24.39], [-4.43, 4.21, 22.56], [-6.2, 7.01, 22.29], [-8.64, 6.38, 21.66], [-4.42, 6.06, 20.66], [-6.78, 5.43, 19.8], [-8.74, 8.31, 19.75], [-1.86, 6.69, 31.87], [1.5, 5.01, 31.68], [-0.93, 4.35, 30.97], [-8.65, 10.08, 29.91], [0.86, 3.45, 29.29], [-0.93, 6.22, 29.05], [-8.41, 9.96, 27.19], [0.28, 3.73, 26.97], [-0.7, 6.1, 26.36], [-9.9, 8.83, 25.24], [1.09, 5.21, 24.62], [-2.18, 4.97, 24.4], [-9.65, 8.71, 22.56], [0.51, 5.47, 22.28], [-1.95, 4.81, 21.68], [-9.63, 10.58, 20.66], [-0.12, 3.9, 19.84], [-2.08, 6.68, 19.72], [-10.09, 5.19, 31.87], [-6.73, 3.51, 31.68], [-6.16, 8.84, 30.97], [-4.91, 2.6, 29.91], [-4.38, 7.94, 29.29], [-9.16, 4.72, 29.05], [-4.67, 2.48, 27.19], [-4.96, 8.22, 26.97], [-8.93, 4.61, 26.36], [-3.17, 7.33, 25.24], [-7.14, 3.71, 24.62], [-7.42, 9.46, 24.39], [-2.94, 7.19, 22.56], [-7.71, 4.01, 22.3], [-7.16, 9.36, 21.66], [-5.93, 3.08, 20.66], [-5.36, 8.46, 19.77], [-10.13, 5.32, 19.74]], "relaxed_positions_A": [[-7.48, 7.48, 6.71], [-8.98, 5.99, 6.53], [-8.98, 5.98, 8.71], [-7.48, 7.48, 8.69], [-7.48, 7.48, 10.79], [-8.98, 5.98, 10.82], [-8.99, 5.98, 12.94], [-7.49, 7.48, 12.9], [-7.49, 7.46, 15.02], [-9.0, 5.97, 15.08], [-9.02, 5.91, 17.15], [-7.47, 7.44, 17.08], [-7.48, 10.47, 6.71], [-8.98, 8.98, 6.53], [-8.98, 8.98, 8.71], [-7.48, 10.47, 8.69], [-7.48, 10.47, 10.79], [-8.98, 8.98, 10.82], [-8.99, 8.97, 12.94], [-7.49, 10.47, 12.9], [-7.49, 10.44, 15.03], [-8.99, 8.96, 15.06], [-8.95, 8.92, 17.15], [-7.51, 10.41, 17.07], [-4.49, 4.49, 6.71], [-5.98, 2.99, 6.53], [-3.0, 8.98, 8.71], [-4.49, 4.49, 8.69], [-4.49, 4.49, 10.79], [-2.99, 8.98, 10.82], [-5.99, 2.99, 12.93], [-4.49, 4.49, 12.89], [-4.48, 4.52, 15.02], [-5.99, 3.0, 15.05], [-5.99, 3.01, 17.05], [-4.51, 4.52, 17.08], [-4.49, 7.48, 6.71], [-5.98, 5.99, 6.53], [-5.99, 5.98, 8.71], [-4.49, 7.48, 8.69], [-4.49, 7.48, 10.79], [-5.99, 5.98, 10.82], [-5.99, 5.98, 12.92], [-4.49, 7.48, 12.89], [-4.51, 7.46, 15.01], [-6.0, 5.98, 15.06], [-6.01, 5.97, 17.16], [-4.46, 7.46, 17.09], [-7.48, 4.49, 6.71], [-5.98, 8.98, 6.53], [-5.99, 8.98, 8.71], [-7.48, 4.49, 8.69], [-7.48, 4.49, 10.79], [-5.99, 8.98, 10.82], [-5.99, 8.96, 12.93], [-7.49, 4.49, 12.89], [-7.5, 4.49, 15.01], [-5.99, 8.96, 15.05], [-5.96, 8.93, 17.14], [-7.52, 4.45, 17.07], [-1.5, 4.49, 6.71], [-2.99, 2.99, 6.53], [-3.0, 2.99, 8.71], [-1.5, 4.49, 8.69], [-1.5, 4.49, 10.79], [-2.99, 2.99, 10.82], [-2.99, 3.0, 12.93], [-1.49, 4.5, 12.9], [-1.49, 4.5, 15.02], [-2.99, 3.01, 15.04], [-3.0, 3.04, 17.13], [-1.51, 4.53, 17.08], [-1.5, 7.48, 6.71], [-2.99, 5.99, 6.53], [-3.0, 5.98, 8.71], [-1.5, 7.48, 8.69], [-1.5, 7.48, 10.79], [-2.99, 5.98, 10.82], [-2.99, 5.99, 12.93], [-1.49, 7.49, 12.89], [-1.48, 7.5, 15.02], [-2.98, 6.0, 15.06], [-2.97, 6.02, 17.13], [-1.46, 7.54, 17.06], [-10.48, 7.48, 6.71], [-11.97, 5.99, 6.53], [2.99, 5.98, 8.71], [-10.48, 7.48, 8.69], [-10.48, 7.48, 10.79], [-8.98, 11.97, 10.82], [-0.0, 0.0, 12.95], [-10.48, 7.48, 12.91], [-10.48, 7.49, 15.04], [2.99, 5.99, 15.07], [2.97, 5.99, 17.1], [-10.5, 7.47, 17.15], [1.5, 4.49, 6.71], [0.0, 2.99, 6.53], [-0.0, 2.99, 8.71], [1.5, 4.49, 8.69], [1.49, 4.49, 10.79], [-0.0, 2.99, 10.82], [0.0, 3.0, 12.94], [1.49, 4.49, 12.9], [1.5, 4.48, 15.04], [0.0, 3.0, 15.07], [-0.01, 3.05, 17.16], [1.51, 4.49, 17.13], [-1.5, 1.49, 6.71], [0.0, 5.99, 6.53], [-0.0, 5.98, 8.71], [-1.5, 1.49, 8.69], [-1.5, 1.5, 10.79], [-0.0, 5.98, 10.82], [0.0, 5.99, 12.93], [-1.5, 1.5, 12.9], [-1.5, 1.52, 15.03], [0.01, 6.0, 15.09], [0.01, 6.03, 17.15], [-1.49, 1.56, 17.08], [-3.35, 3.69, 31.91], [0.01, 2.01, 31.72], [-2.42, 1.35, 31.01], [-10.14, 7.08, 29.95], [-0.63, 0.45, 29.33], [-2.42, 3.22, 29.09], [-9.91, 6.96, 27.23], [-1.22, 0.73, 27.01], [-2.19, 3.1, 26.4], [-11.39, 5.83, 25.28], [-0.4, 2.21, 24.66], [-3.68, 1.97, 24.44], [-11.14, 5.72, 22.58], [-0.98, 2.47, 22.34], [-3.45, 1.82, 21.7], [0.79, 1.6, 20.66], [-1.64, 0.81, 19.88], [-3.47, 3.68, 19.78], [-8.59, 8.18, 31.91], [-5.23, 6.5, 31.72], [-7.66, 5.84, 31.01], [-3.41, 5.58, 29.95], [-5.87, 4.94, 29.33], [-7.66, 7.71, 29.09], [-3.17, 5.47, 27.23], [-6.45, 5.22, 27.01], [-7.43, 7.59, 26.4], [-4.66, 4.33, 25.28], [-5.64, 6.7, 24.66], [-8.91, 6.47, 24.44], [-4.42, 4.2, 22.57], [-6.2, 7.0, 22.33], [-8.65, 6.38, 21.7], [-4.42, 6.07, 20.67], [-6.75, 5.45, 19.79], [-8.72, 8.3, 19.78], [-1.86, 6.68, 31.91], [1.51, 5.0, 31.72], [-0.92, 4.34, 31.01], [-8.64, 10.07, 29.95], [0.86, 3.45, 29.33], [-0.92, 6.21, 29.09], [-8.41, 9.96, 27.23], [0.28, 3.73, 27.01], [-0.69, 6.1, 26.4], [-9.9, 8.82, 25.28], [1.1, 5.2, 24.66], [-2.18, 4.96, 24.44], [-9.66, 8.71, 22.58], [0.53, 5.47, 22.32], [-1.94, 4.81, 21.7], [-9.63, 10.56, 20.67], [-0.12, 3.87, 19.84], [-2.06, 6.68, 19.77], [-10.09, 5.18, 31.91], [-6.73, 3.5, 31.72], [-6.16, 8.83, 31.01], [-4.9, 2.59, 29.95], [-4.37, 7.94, 29.33], [-9.15, 4.71, 29.09], [-4.67, 2.47, 27.23], [-4.96, 8.22, 27.01], [-8.92, 4.6, 26.4], [-3.16, 7.33, 25.28], [-7.13, 3.7, 24.66], [-7.41, 9.46, 24.44], [-2.94, 7.2, 22.57], [-7.7, 4.01, 22.34], [-7.14, 9.36, 21.7], [-5.93, 3.09, 20.65], [-5.35, 8.47, 19.79], [-10.12, 5.31, 19.78]], "largest_force_eV_per_A": 0.052}, "notes_on_the_results": {"warnings": ["TaAs₂ has few states at its Fermi level, which its faces, strain or doping can therefore move, and it's calculated without spin–orbit coupling."]}, "run_times": ["structure search with the learned potential PET-MAD and D3 (192 atoms): 164 s on 16 vCPUs (AMD EPYC).", "r²SCAN+rVV10 relaxation of a slab in our DFT code, 3 runs (72 to 192 atoms): 116 to 919 s each on 16 vCPUs (AMD EPYC, Intel Xeon).", "r²SCAN+rVV10 single point of a slab in our DFT code, 2 runs (120 to 192 atoms): 191 to 633 s each on 60 vCPUs (AMD EPYC).", "r²SCAN+rVV10 single point of a slab in our DFT code (72 atoms): 306 s on 16 vCPUs (Intel Xeon)."]}